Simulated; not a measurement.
{"formula": "C18H10N4O4Zn", "space_group": "P-1", "property": "refractive index and optical absorption", "method": {"name": "r²SCAN+rVV10 by independent particles, moved to HSE06's gap, without excitons, local fields, phonons or spin–orbit coupling", "program": "dft", "known_error": "In our tests on 54 crystals with direct gaps over 1.2 eV, it missed the refractive index measured below the gap by 3% on average, while Abbe numbers were about a quarter too high, and absorption near the edge was often only half the measured."}, "notes": ["Local fields would lower the index and the absorption most for light polarised perpendicular to its layers. In our tests on four layered semiconductors, that index less the one within the layers was 0.2 to 0.6 too high, so a large birefringence may be half the real one, and a small one many times too small or of the wrong sign.", "The onsets share the error of HSE06's gap. In our tests on 150 semiconductors to which it gave 1 to 4 eV, HSE06 missed the measured gap by 0.3 eV on average, and was up to about 1 eV too narrow in ionic ones.", "Coordinates of k are in the reciprocal axes of the conventional cell.", "The remaining notes are on the crystal's structure and ground state.", "The gap in r²SCAN+rVV10 is typically 20 to 30% too narrow, by our tests."], "values": {"refractive_index_at_long_wavelengths": 1.86, "electronic_permittivity": 3.47, "refractive_index_at_589_nm": 1.93, "refractive_index_at_589_nm_by_polarisation": {"at 40° from b": 1.62, "at 34° from a": 2.01, "at 26° from c": 2.12}, "birefringence_at_long_wavelengths": 0.443, "birefringence_at_589_nm": 0.505, "abbe_number": 17, "onset_of_direct_absorption_at_1_per_μm_eV": 3.99, "onset_above_band_gap_eV": 0.32, "onset_of_direct_absorption_at_10_per_μm_eV": 4.38, "direct_absorption_at_589_nm_per_μm": 0, "efficiency_of_an_ideal_solar_cell_0.5_μm_thick_by_direct_absorption_percent": 0.1}, "structure": {"cell": {"a": 6.723, "b": 8.158, "c": 14.003, "alpha": 103.33, "beta": 97.67, "gamma": 95.42}, "sites": [["Zn", "2i", 0.1216, 0.5028, 0.403], ["C", "2i", 0.0048, 0.5962, 0.8065], ["C", "2i", 0.024, 0.0834, 0.518], ["C", "2i", 0.0232, 0.2022, 0.4525], ["C", "2i", 0.0392, 0.7175, 0.9868], ["C", "2i", 0.0765, 0.8294, 0.1533], ["C", "2i", 0.099, 0.0929, 0.8607], ["C", "2i", 0.1125, 0.6175, 0.9023], ["C", "2i", 0.1382, 0.2053, 0.0273], ["C", "2i", 0.1786, 0.327, 0.2078], ["C", "2i", 0.2371, 0.4351, 0.736], ["C", "2i", 0.2486, 0.2268, 0.1265], ["C", "2i", 0.2879, 0.5391, 0.9124], ["C", "2i", 0.3504, 0.4461, 0.829], ["C", "2i", 0.3901, 0.7866, 0.4066], ["C", "2i", 0.4222, 0.1492, 0.1462], ["C", "2i", 0.4391, 0.2813, 0.3193], ["C", "2i", 0.4835, 0.8236, 0.7569], ["C", "2i", 0.506, 0.9566, 0.4541], ["O", "2i", 0.0405, 0.8458, 0.6373], ["O", "2i", 0.0969, 0.3593, 0.4978], ["O", "2i", 0.3113, 0.7065, 0.4649], ["O", "2i", 0.3713, 0.733, 0.3151], ["N", "2i", 0.0687, 0.5067, 0.7251], ["N", "2i", 0.1453, 0.7352, 0.0778], ["N", "2i", 0.2062, 0.1094, 0.9495], ["N", "2i", 0.2746, 0.3539, 0.3017], ["H", "2i", 0.0651, 0.1353, 0.5976], ["H", "2i", 0.1483, 0.0153, 0.7966], ["H", "2i", 0.162, 0.8437, 0.2269], ["H", "2i", 0.2849, 0.3684, 0.6684], ["H", "2i", 0.3702, 0.5558, 0.9866], ["H", "2i", 0.3485, 0.8784, 0.7371], ["H", "2i", 0.4035, -0.0118, 0.5919], ["H", "2i", 0.4795, 0.0691, 0.0856], ["H", "2i", 0.4854, 0.3832, 0.8323], ["H", "2i", 0.5119, 0.3054, 0.3962]], "relaxed_in": "r²SCAN+rVV10", "starting_structure": "a measured one from the Crystallography Open Database"}, "ground_state": {"method": "r²SCAN+rVV10", "program": "dft", "energy_above_hull_meV_per_atom": 223, "magnetic_order": "none"}, "notes_on_the_results": {"notes": ["Every transition is moved up by 1.21 eV, which makes the least direct gap 3.79 eV, as in HSE06. The band gap in HSE06 is 3.67 eV, and without phonons nothing is absorbed between the two.", "The transition across r²SCAN+rVV10's least direct gap, at the zone-boundary point k = (0.5, −0.5, 0), is weak: its Kane energy 2|p|²/m is 0.05 eV, as a mean over polarisations. The first transition at that point whose mean Kane energy is 1 eV or more lies 0.91 eV higher.", "Some polarisation reaches 1 per μm at 3.79 eV, and at 4.09 eV all of them do, a spread of 0.30 eV. The first polarisation lies at 35° from a and the last at 42° from c, 88° apart. In between, the strongest absorption falls back to 1.1 per μm, at 4.07 eV.", "Up to 11 eV, the mean ε₂, smoothed by 0.1 eV, has 5 peaks, of which the lowest in energy and the most prominent are 7.6 at 5.1 eV, 1.9 at 6.3 eV, 2.2 at 7.8 eV and 1.5 at 8.9 eV.", "The remaining notes are on the crystal's structure and ground state.", "Its volume ends 8% smaller than in the measured structure from which it began. The calculation leaves out thermal and zero-point expansion."]}, "run_times": {"this_property": ["HSE06 single point with band energies (74 atoms, 12 k-points, bands at 7 k-points): 34 s on 32 vCPUs (AMD EPYC).", "r²SCAN+rVV10 single point with independent-particle optics (74 atoms, 24 k-points, 12-point k-mesh for the optics, 316 bands, k·p interpolation between the k-points): 69 s on 16 vCPUs (AMD EPYC).", "r²SCAN+rVV10 single point with independent-particle optics (74 atoms, 24 k-points, 1 k-point for the optics, 103 empty bands): 52 s on 16 vCPUs (AMD EPYC).", "Together these used 50 vCPU-minutes."]}}